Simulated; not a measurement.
{"title": "A matched pair for the selective deposition of Ru: Ru(dmpd)₂, with Hacac as the inhibitor, on Ru(0001) and on SiO₂", "precursor": "Ru(dmpd)₂ [bis(2,4-dimethylpentadienyl)ruthenium]", "inhibitor": "Hacac [acetylacetone (enol)]", "co-reactant": "H₂ [hydrogen]", "series": ["Selective deposition: each precursor, after Hacac [acetylacetone (enol)], on two surfaces. The first is bare Ru(0001), and the second is amorphous SiO₂ with 4.1 OH per nm²", "Selective deposition: Ru(dmpd)₂ [bis(2,4-dimethylpentadienyl)ruthenium], after each inhibitor, on two surfaces. The first is bare Ru(0001), and the second is amorphous SiO₂ with 4.1 OH per nm²"], "method": "Plane-wave PAW DFT, on periodic slabs. Learned potentials quenched any glass and proposed the poses and paths, and r²SCAN+rVV10 refined the lowest, so it gives the structures, bond lengths and charges. The other functionals' energies are single points on those structures, with hybrids only where the slab has a gap. A lower pose or path may exist, and only a few sorts of first reaction were searched. On a layer those were up to three sorts at what is left of the surface, and one attack on the inhibitor.", "known_errors": "Such calculations failed our test of whether they predict a measured selectivity. A kinetic rule, which we fixed beforehand, turned their energies into a call of growth on one surface, on the other, or with no selectivity. It was right for 22 of 50 published cases (44%), where always saying “no selectivity” is right for 25. Of the 25 selective cases it got 6 and had 3 backwards, and it called 9 of the other 25 selective. Where all the functionals agreed it was right for 19 of 38. On 24 further cases it got 11, as does that same guess. This tests the slabs, the energies and that rule together, and says nothing of any one energy's accuracy. The simpler comparisons of rates that are given here weren't tested themselves, and neither they nor the methods' agreement should be read as a forecast of whether or where a film grows. Each surface is one small, ideal patch, which is taken to stay as it is. A rate is that of the most reactive site that was found, however scarce, so a face with few such sites can seem as reactive as one with many. Steps, grain boundaries, dirt, later reactions, the precursor's decomposition in the gas and the growth of nuclei are left out, so a ratio of first steps' rates isn't a film's selectivity. This method's transition states missed our check against measurements: r²SCAN+rVV10 put 18 of 19, mostly of small molecules on silicon and metals, lower against the gas than experiments do, and was off by 0.38 eV on average (76% of their mean size, or 3.7 decades in a rate at 250 °C), and rev-vdW-DF2 by 0.30 eV (59%). A second check judged r²SCAN+rVV10's mean errors by pass marks that we fixed beforehand. Its measurements are mostly of small molecules, and its desorptions mostly of weakly bound ones, near 200 K. The 55 free-energy barriers to desorption from metals were 22% off, mostly too high, which passes, but is no better than guessing one value for all (rev-vdW-DF2 was 30% off, mostly too low, and misses). Without Au and Ag r²SCAN+rVV10's error is 32%, which would miss. The 31 on bare oxides and graphite were 18% off, which passes (rev-vdW-DF2 was 29% off, and misses). The 20 prefactors of desorption were 1.5 decades off, mostly too high, which only just passes, but is no better than guessing one value for all. The 16 free-energy barriers to a first reaction on metals were 26% off, mostly too low, which misses (rev-vdW-DF2 was 26% off, mostly too low, and misses). The 14 free-energy barriers to a layer's decomposition on metals were 51% off, mostly too high, which misses, and is no better than guessing one value for all (rev-vdW-DF2 was 50% off, and misses). The worst was four times too high, in a perfect layer that left its fragments no free site, and 3 more layers gave no value. The 10 chances that a precursor reacts at a collision were 4.2 decades off, too high in 8, which misses, and is no better than guessing one value for all (rev-vdW-DF2 was 4.0 decades off, too high in 8, and misses). About half of those references are our estimates from the dose that saturates a face, whereas the calculation is for its best site. The 12 chances that H₂ or CH₄ reacts at a collision with a metal were 1.6 decades off, too high in 12, which passes (rev-vdW-DF2 was 1.0 decades off, too high in 10, and passes). The 43 full layers' densities were 27% off, which misses. On metals the outcome was right for 42 of 43 molecules that react on heating, and 18 of 27 that leave whole, which misses. Another 5 of its slowest cases hadn't ended. No rate was checked for a precursor of Mo, Ru or Hf, on a native oxide, or for any precursor on a layer. The SiO₂ slab isn't in its lowest form. The values here count from the slab as it was prepared, unless they say otherwise.", "definitions": "Energies are electronic ones, in eV, with no zero-point term. A binding energy, a top and a reaction energy count from the surface and the molecule apart, and are negative where they lie lower. A reaction's top is its highest saddle, or what stands in for one, and its products may lie higher still. Its barrier is that top above the whole molecule's bound state, as it's given. No barrier was searched between that state and the gas or a path's start, so the desorption barrier is taken as the binding's size. A reaction's values are those of the site where its path was followed, and its product may lie lower at another. A table of the fastest reaction's rates takes each method's own fastest at each temperature. But on a layer each reaction's way in from the gas was followed too, and gives the top where it's the harder step. A layer's loss counts from the intact layer, with any co-reactant apart. It's that of one of the better-held molecules, so a weaker one may go sooner, and the last ones later. A method that has no value for it is given r²SCAN+rVV10's in the fates. Those and the uptakes are a freshly dosed layer's, before any co-reactant. A star marks what is bound to the surface, and ·H a molecule or ligand that has taken up a hydrogen.", "rates": {"about": "Rates are by transition-state theory, from each named method's energies on r²SCAN+rVV10's structures, with a value for each temperature. The spread is the range of the methods' logarithms. rev-vdW-DF2 and optB88-vdW are close kin, so their agreement shows little. Gases are ideal, with their translation, rigid rotation, symmetry number and spin. Calculated vibrations are r²SCAN+rVV10's harmonic ones, of the whole molecule and of the surface's light atoms that it engages. A small imaginary one counts as real, and any under 50 cm⁻¹ is raised to that. Estimated vibrations come from a rule of ours, which turns a gas's rigid motions into soft vibrations and is fitted to calculated ones, so their prefactors are only typical ones. On 919 calculated states, most of them outside that fit, it misses the free energy's thermal part by 12% on average (about 13-fold in a rate at 280 °C), and by far more with bulky ligands, so it's shifted to match a like calculated state where there is one. For a bulky precursor that is bonded or reacting on an insulator's layer, that shift instead comes from fits of ours to how tightly its structure is held, made on about 4,000 calculated states. With each face left out in turn, they miss those states' thermal part by 5% on average (about threefold in a rate at 250 °C). They're less sure in the most crowded states, and at a top that is no saddle. On a conductor's layer the same fits are used, and are less sure, since they were made on insulators. They're corrected there by half of their mean miss on the clean face, for that precursor or else for others. Every site is taken to cover 0.2 nm², to match the calculated one, to ignore its neighbours and to trap each molecule that strikes it while it's empty. Desorption follows from that by detailed balance. “At once” marks a constant over kT/h, about 10¹³ s⁻¹, where this theory fails and no spread is given. A reaction's rate is how fast an unreacted site is converted for good, if that were its only reaction. A product can fall back until its by-product leaves, or until a further step uses it up, which is assumed to take a second. Only the time that a site spends unreacted is counted, so a rate can exceed that step's. A layer's group that leaves as a molecule counts as lost only once it's in the gas. An H atom that splits off an arriving molecule on a metal is assumed not to return. The rate includes the wait for a molecule, so it can't exceed the collisions, and methods that all reach that limit may still differ on the barrier. Tunnelling, other conformers and a weakly bound molecule's free gliding are left out, so the spread isn't the whole error. These are single steps on an ideal face, and not rates of growth.", "celsius": [150, 250, 350], "pressures_Pa": {"precursor": 10, "inhibitor": 100, "co-reactant": 100}}, "surfaces": {"Ru(0001)": {"is": "bare Ru(0001)", "work_function_eV": {"r²SCAN+rVV10": 5.15}}, "SiO₂": {"is": "amorphous SiO₂ with 4.1 OH per nm²", "note": "This is one patch of 1.5 nm² of one glass, whose sites differ from each other and from other patches'. It has strained small rings, and hollows about 5 Å deep.", "slab's_band_edges_from_the_vacuum_eV": {"r²SCAN+rVV10": {"highest_filled": -8.15, "lowest_empty": -1.93}, "HSE06-D3(BJ)": {"highest_filled": -9.09, "lowest_empty": -1.75}}}}, "precursor_on_the_clean_surfaces": {"Ru(0001)": {"cell": "1.01 nm², 64 atoms before the gas, 3×3 k-points and 510 eV", "doubts": ["Some of these results are doubtful; see the notes after them."], "whole_molecule": {"held_by": "3 bonds between its Ru and the face's Ru and 8 bonds between its C and the face's Ru", "shortest_distances_Å": {"its Ru to the face's Ru": 2.62, "its C to the face's Ru": 2.16}, "its_most_stretched_bond": "Ru–C, by 91%", "bader_charge_of_the_bound_molecule_e": -0.93, "binding_energy_eV": {"r²SCAN+rVV10": -3.71, "rev-vdW-DF2": -3.01, "optB88-vdW": -2.71, "spread": "1.00 eV (27%)"}, "vibrations": "calculated", "desorption": {"log10_prefactor_per_second_at_250_C": 19.7, "log10_rate_constant_per_second": {"r²SCAN+rVV10": [-27.1, -18.2, -12.1], "rev-vdW-DF2": [-18.8, -11.4, -6.5], "optB88-vdW": [-15.1, -8.5, -4.0], "spread": [12.0, 9.7, 8.1]}}}, "fastest_reaction_by_r²SCAN+rVV10_at_250_C": {"equation": "Ru(dmpd)₂ → C₁₄H₂₁Ru* + H*, by C–H scission", "doubts": ["Some of these results are doubtful; see the notes after them."], "sort": "scission of one of its C–H bonds", "lengths_at_its_top_Å": {"C–H, parting": 1.42}, "bader_charge_of_the_gas's_atoms_at_its_end_e": -1.31, "barrier_eV": {"r²SCAN+rVV10": 0.06, "rev-vdW-DF2": 0.06, "optB88-vdW": 0.1, "spread": "0.04 eV"}, "top_eV": {"r²SCAN+rVV10": -3.65, "rev-vdW-DF2": -2.96, "optB88-vdW": -2.6, "spread": "1.05 eV (29%)"}, "reaction_energy_eV": {"r²SCAN+rVV10": -4.45, "rev-vdW-DF2": -3.7, "optB88-vdW": -3.37, "spread": "1.08 eV (24%)"}, "vibrations": "calculated", "notes_on_the_results": {"doubts": ["On its path the molecule comes near its periodic image, so the values include that contact.", "Its reaction energy is that of a lower form of the product, to which no way was calculated."]}}, "notes_on_the_results": {"doubts": ["The bound molecule comes within 2.5 Å of its periodic image, so its energy includes that contact.", "The bound molecule has a bond far longer than in the gas (Ru–C, by 91%), so it's only loosely called whole. Its binding, and the barriers that count from it, are those of a molecule that has already opened or partly come apart."]}}, "SiO₂": {"cell": "1.45 nm², 101 atoms before the gas, 1×1 k-points and 540 eV", "whole_molecule": {"held_by": "no bond or hydrogen bond, going by distances", "shortest_distances_Å": {"its Ru to the face's H": 2.83}, "bader_charge_of_the_bound_molecule_e": 0.08, "binding_energy_eV": {"r²SCAN+rVV10": -1.28, "rev-vdW-DF2": -1.14, "optB88-vdW": -1.51, "HSE06-D3(BJ)": -1.37, "ωB97M-V": -1.39, "spread": "0.37 eV (29%)"}, "vibrations": "calculated", "desorption": {"log10_prefactor_per_second_at_250_C": 18.0, "log10_rate_constant_per_second": {"r²SCAN+rVV10": [4.3, 6.9, 8.7], "rev-vdW-DF2": [5.9, 8.2, 9.8], "optB88-vdW": [1.6, 4.7, 6.8], "HSE06-D3(BJ)": [3.2, 6.0, 7.9], "ωB97M-V": [2.9, 5.8, 7.8], "spread": [4.3, 3.5, 3.0]}}}, "fastest_reaction_by_r²SCAN+rVV10_at_250_C": {"equation": "O–H* + Ru(dmpd)₂ → O–Ru(dmpd)* + Hdmpd", "doubts": ["Its top is the highest structure on the lowest way through all that DFT's search calculated, and may be no true saddle.", "Some of these results are doubtful; see the notes after them."], "sort": "exchange of its dmpd with the face's O–H", "lengths_at_its_top_Å": {"O–H, parting": 1.35, "H–C, forming": 1.41, "Ru–O, forming": 3.38}, "barrier_eV": {"r²SCAN+rVV10": 0.69, "rev-vdW-DF2": 0.67, "optB88-vdW": 0.67, "HSE06-D3(BJ)": 0.81, "ωB97M-V": 0.9, "spread": "0.23 eV (33%)"}, "top_eV": {"r²SCAN+rVV10": -0.59, "rev-vdW-DF2": -0.47, "optB88-vdW": -0.84, "HSE06-D3(BJ)": -0.56, "ωB97M-V": -0.5, "spread": "0.37 eV (63%)"}, "reaction_energy_with_the_by_product_in_the_gas_eV": {"r²SCAN+rVV10": 0.94, "rev-vdW-DF2": 0.92, "optB88-vdW": 0.64, "HSE06-D3(BJ)": 0.78, "ωB97M-V": 0.88, "spread": "0.30 eV (32%)"}, "desorption_barrier_of_the_by_product_eV": {"r²SCAN+rVV10": 1.68, "rev-vdW-DF2": 1.51, "optB88-vdW": 1.65, "HSE06-D3(BJ)": 1.41, "ωB97M-V": 1.55, "spread": "0.27 eV (16%)"}, "vibrations": "calculated", "log10_prefactor_per_second_at_250_C": 12.4, "notes_on_the_results": {"doubts": ["An approximate top stands in for its transition state, so its rate is rough.", "Its rate has the by-product leave before the product takes its settled form. If the two go together, the reaction may last more readily than its rate says, by up to 1.1 decades in r²SCAN+rVV10 at 250 °C."]}}}}, "inhibitor_on_the_clean_surfaces": {"Ru(0001)": {"cell": "1.01 nm², 64 atoms before the gas, 3×3 k-points and 540 eV", "whole_molecule": {"held_by": "4 bonds between its C and the face's Ru, 2 bonds between its O and the face's Ru and 1 bond between its H and the face's Ru", "shortest_distances_Å": {"its C to the face's Ru": 2.18, "its O to the face's Ru": 2.11, "its H to the face's Ru": 1.83}, "its_most_stretched_bond": "C–H, by 9%", "bader_charge_of_the_bound_molecule_e": -0.6, "binding_energy_eV": {"r²SCAN+rVV10": -2.17, "rev-vdW-DF2": -1.67, "optB88-vdW": -1.52, "spread": "0.65 eV (30%)"}, "vibrations": "calculated", "desorption": {"log10_prefactor_per_second_at_250_C": 20.0, "log10_rate_constant_per_second": {"r²SCAN+rVV10": [-6.1, -1.1, 2.3], "rev-vdW-DF2": [-0.2, 3.7, 6.3], "optB88-vdW": [1.5, 5.1, 7.5], "spread": [7.6, 6.2, 5.2]}}}, "fastest_reaction_by_r²SCAN+rVV10_at_250_C": {"equation": "Hacac → C₅H₇O₂* + H*, by C–H scission", "doubts": ["Some of these results are doubtful; see the notes after them."], "sort": "scission of one of its C–H bonds", "lengths_at_its_top_Å": {"C–H, parting": 1.39}, "bader_charge_of_the_gas's_atoms_at_its_end_e": -1.01, "barrier_eV": {"r²SCAN+rVV10": 0.03, "rev-vdW-DF2": 0.03, "optB88-vdW": 0.06, "spread": "0.03 eV"}, "vibrations": "calculated", "notes_on_the_results": {"doubts": ["Its reaction energy is that of a lower form of the product, to which no way was calculated."]}}, "log10_rate_of_the_fastest_reaction_per_site_per_second": {"r²SCAN+rVV10": [5.4, 5.4, 5.3], "rev-vdW-DF2": [5.4, 5.4, 5.3], "optB88-vdW": [5.4, 5.4, 5.3], "spread": [0.0, 0.0, 0.0]}, "other_reactions": [{"equation": "Hacac → acac* + H*, by O–H scission", "doubts": ["Some of these results are doubtful; see the notes after them."], "notes_on_the_results": {"doubts": ["Its reaction energy is that of a lower form of the product, to which no way was calculated."]}}]}, "SiO₂": {"cell": "1.45 nm², 101 atoms before the gas, 1×1 k-points and 540 eV", "whole_molecule": {"held_by": "1 hydrogen bond between its O and the face's H", "shortest_distances_Å": {"its O to the face's H": 1.67}, "bader_charge_of_the_bound_molecule_e": 0.05, "binding_energy_eV": {"r²SCAN+rVV10": -1.15, "rev-vdW-DF2": -1.07, "optB88-vdW": -1.32, "HSE06-D3(BJ)": -1.18, "ωB97M-V": -1.15, "spread": "0.25 eV (22%)"}, "vibrations": "calculated", "desorption": {"log10_prefactor_per_second_at_250_C": 18.1, "log10_rate_constant_per_second": {"r²SCAN+rVV10": [5.5, 7.9, 9.5], "rev-vdW-DF2": [6.5, 8.7, 10.2], "optB88-vdW": [3.5, 6.3, 8.2], "HSE06-D3(BJ)": [5.1, 7.6, 9.3], "ωB97M-V": [5.5, 7.9, 9.6], "spread": [3.0, 2.4, 2.0]}}}, "fastest_reaction_by_r²SCAN+rVV10_at_250_C": {"equation": "OH* + Hacac → acac* + H₂O", "doubts": ["Some of these results are doubtful; see the notes after them."], "sort": "condensation of its O–H with the face's O–H group", "lengths_at_its_top_Å": {"O–H, parting": 1.37, "Si–O, parting": 1.82, "H–O, forming": 1.07, "Si–O, forming": 1.77}, "barrier_eV": {"r²SCAN+rVV10": 1.35, "rev-vdW-DF2": 1.36, "optB88-vdW": 1.5, "HSE06-D3(BJ)": 1.45, "ωB97M-V": 1.43, "spread": "0.15 eV (11%)"}, "desorption_barrier_of_the_by_product_eV": {"r²SCAN+rVV10": 0.53, "rev-vdW-DF2": 0.36, "optB88-vdW": 0.45, "HSE06-D3(BJ)": 0.33, "ωB97M-V": 0.49, "spread": "0.20 eV (38%)"}, "vibrations": "calculated", "log10_prefactor_per_second_at_250_C": 11.8, "notes_on_the_results": {"doubts": ["A stretch of its way has no located saddle, and a higher one may lie there."]}}, "log10_rate_of_the_fastest_reaction_per_site_per_second": {"r²SCAN+rVV10": [-4.3, -3.6, -3.2], "rev-vdW-DF2": [-5.4, -4.6, -4.0], "optB88-vdW": [-4.3, -3.5, -3.0], "HSE06-D3(BJ)": [-4.3, -4.2, -3.7], "ωB97M-V": [-4.2, -4.0, -3.8], "spread": [1.2, 1.1, 1.0]}, "other_reactions": [{"equation": "Hacac → acac* + H*, by O–H scission, opening one of the face's Si–O bonds", "notes_on_the_results": {"doubts": ["At 250 °C its product mostly falls back."]}}]}}, "inhibitor_layers": {"Ru(0001)": {"form": "a layer of C₅H₇O₂ from Hacac, held by C–Ru and O–Ru bonds (Hacac → C₅H₇O₂* + ½ H₂)", "molecules_in_the_cell": 4, "molecules_per_nm2": 2.5, "height_Å": 4.5, "bonds_to_the_face": {"C–Ru": {"for_each_molecule": 3.0, "mean_Å": 2.25}, "O–Ru": {"for_each_molecule": 1.8, "mean_Å": 2.17}}, "share_of_the_face_hidden_from_above": 0.89, "widest_opening_from_above_Å": 1.5, "widest_opening_with_one_missing_Å": 3.9, "energy_of_adding_the_first_eV": {"r²SCAN+rVV10": -2.35, "rev-vdW-DF2": -1.91, "optB88-vdW": -1.8, "spread": "0.55 eV (23%)"}}, "SiO₂": {"doubts": ["Some of these results are doubtful; see the notes after them."], "molecules_in_the_cell": 1, "molecules_per_nm2": 0.7, "height_Å": 4.3, "bonds_to_the_face": {"O–Si": {"for_each_molecule": 2.0, "mean_Å": 1.82}}, "hydrogen_bonds": {"the face's O–H to its O": {"for_each_molecule": 1.0, "mean_Å": 1.97}}, "share_of_the_face_hidden_from_above": 0.24, "widest_opening_from_above_Å": 8.0, "face's_protons_left_in_the_cell": {"O–H": 7}, "energy_of_adding_the_first_eV": {"r²SCAN+rVV10": -1.19, "rev-vdW-DF2": -1.0, "optB88-vdW": -1.19, "HSE06-D3(BJ)": -1.16, "ωB97M-V": -1.25, "spread": "0.25 eV (21%)"}, "notes_on_the_results": {"doubts": ["By r²SCAN+rVV10 this form wouldn't be taken up in 100 s at 100 Pa and then stay for a second, between 100 and 300 °C, so the layer may not form.", "The layer that we call full hides 24% of the face, not counting the face's own groups, and has an opening 8.0 Å wide. One more molecule can be added, and only our criterion on its energy stops the layer there."]}}}, "precursor_on_a_full_layer": {"Ru(0001)": {"cell": "1.57 nm², with 156 atoms in the slab and its layer, 2×2 k-points and a cutoff of 540 eV", "whole_molecule": {"held_by": "no bond or hydrogen bond, going by distances", "shortest_distances_Å": {"its H to an inhibitor's O": 2.52}, "height_of_its_Ru_above_the_undisturbed_layer's_highest_heavy_atom_Å": 0.9, "bader_charge_of_the_bound_molecule_e": 0.01, "binding_energy_eV": {"r²SCAN+rVV10": -0.85, "rev-vdW-DF2": -0.72, "optB88-vdW": -1.01, "spread": "0.29 eV (34%)"}, "vibrations": "estimated", "desorption": {"log10_prefactor_per_second_at_250_C": 18.9, "log10_rate_constant_per_second": {"r²SCAN+rVV10": [10.2, 11.9, 13.0], "rev-vdW-DF2": [11.6, "at once", "at once"], "optB88-vdW": [8.3, 10.3, 11.7], "spread": [3.3, null, null]}}}, "fastest_reaction_by_r²SCAN+rVV10_at_250_C": {"equation": "Ru(dmpd)₂ → C₁₄H₂₁Ru* + H*, by C–H scission", "doubts": ["Some of these results are doubtful; see the notes after them."], "sort": "scission of one of its C–H bonds", "lengths_at_its_top_Å": {"C–H, parting": 1.6}, "barrier_eV": {"r²SCAN+rVV10": 1.47, "rev-vdW-DF2": 1.37, "optB88-vdW": 1.31, "spread": "0.16 eV (11%)"}, "top_eV": {"r²SCAN+rVV10": 0.62, "rev-vdW-DF2": 0.64, "optB88-vdW": 0.3, "spread": "0.34 eV (55%)"}, "reaction_energy_eV": {"r²SCAN+rVV10": 0.19, "rev-vdW-DF2": 0.26, "optB88-vdW": -0.1, "spread": "0.36 eV (189%)"}, "vibrations": "estimated", "log10_prefactor_per_second_at_250_C": 13.3, "notes_on_the_results": {"doubts": ["By r²SCAN+rVV10 at 250 °C its H could return within a second, so its rate holds only if that H is carried off.", "Its saddle wasn't followed down to the reactants and the products.", "The search moved inhibitors by up to 4.3 Å across the face, and the energies include that. No barrier to those moves was calculated, so the layer may block more than this shows."]}}, "log10_rate_of_the_fastest_reaction_per_site_per_second": {"r²SCAN+rVV10": [-7.1, -6.1, -5.4], "rev-vdW-DF2": [-7.4, -6.3, -5.6], "optB88-vdW": [-3.4, -3.1, -2.8], "spread": [4.0, 3.2, 2.8]}, "other_reactions": [{"equation": "[C₅H₆O₂]H* + Ru(dmpd)₂ → [C₅H₆O₂]Ru(dmpd)* + Hdmpd, where the inhibitor's group is in square brackets", "r²SCAN+rVV10": {"reaction_energy_with_the_by_product_in_the_gas_eV": 0.38}}]}, "SiO₂": "It wasn't calculated, since this layer isn't shown to stay at any of these temperatures, by any of the methods."}, "precursor_on_a_layer_with_one_molecule_missing": {"Ru(0001)": {"cell": "1.57 nm², with 142 atoms in the slab and its layer, 2×2 k-points and a cutoff of 540 eV", "whole_molecule": {"held_by": "no bond or hydrogen bond, going by distances", "shortest_distances_Å": {"its H to the face's Ru": 2.58}, "height_of_its_Ru_above_the_undisturbed_layer's_highest_heavy_atom_Å": 2.3, "bader_charge_of_the_bound_molecule_e": -0.01, "binding_energy_eV": {"r²SCAN+rVV10": -1.09, "rev-vdW-DF2": -0.89, "optB88-vdW": -1.2, "spread": "0.31 eV (28%)"}, "vibrations": "estimated", "desorption": {"log10_prefactor_per_second_at_250_C": 18.9, "log10_rate_constant_per_second": {"r²SCAN+rVV10": [7.3, 9.5, 11.0], "rev-vdW-DF2": [9.7, 11.5, 12.6], "optB88-vdW": [5.9, 8.4, 10.1], "spread": [3.8, 3.1, 2.5]}}}, "fastest_reaction_by_r²SCAN+rVV10_at_250_C": {"equation": "Ru(dmpd)₂ → C₁₄H₂₁Ru* + H*, by C–H scission", "doubts": ["Some of these results are doubtful; see the notes after them."], "sort": "scission of one of its C–H bonds", "lengths_at_its_top_Å": {"C–H, parting": 1.52}, "barrier_eV": {"r²SCAN+rVV10": 0.83, "rev-vdW-DF2": 0.91, "optB88-vdW": 1.09, "spread": "0.26 eV (31%)"}, "top_eV": {"r²SCAN+rVV10": -0.26, "rev-vdW-DF2": 0.02, "optB88-vdW": -0.11, "spread": "0.28 eV (108%)"}, "reaction_energy_eV": {"r²SCAN+rVV10": -0.91, "rev-vdW-DF2": -0.59, "optB88-vdW": -0.73, "spread": "0.32 eV (35%)"}, "vibrations": "estimated", "log10_prefactor_per_second_at_250_C": 13.5, "notes_on_the_results": {"doubts": ["By r²SCAN+rVV10 at 250 °C its H could return within a second, so its rate holds only if that H is carried off."]}}, "log10_rate_of_the_fastest_reaction_per_site_per_second": {"r²SCAN+rVV10": [3.7, 2.8, 2.1], "rev-vdW-DF2": [0.5, 0.1, -0.2], "optB88-vdW": [2.0, 1.3, 0.9], "spread": [3.2, 2.7, 2.3]}}, "SiO₂": "It wasn't calculated, since this layer isn't shown to stay at any of these temperatures, by any of the methods."}, "comparison": {"about": "These are calculated steps on ideal slabs, and no forecast of whether or where a film grows, even where the methods agree. A rule that we built on such steps called 22 of 50 published cases of selective deposition rightly (44%), where always saying “no selectivity” gets 25. What follows comes from the same states as the rates above. The precursor's uptake is how often an empty site gains it for at least a second. Where the bound molecule stays that long, every collision is assumed to count, less any that a calculated saddle before that state turns back. Otherwise it's the collisions times the chance of its likeliest reaction that leaves its central atom there. It has a range where a product can fall back or carry that atom off, or where the whole molecule, if it ignored its neighbours, would fill most sites but leaves within a second, as the further step that uses that state up takes a second or no time. Where r²SCAN+rVV10 has a by-product leave within that second, its calculated exit is the further step, and gives no range. By our own criterion the inhibitor stays where a lone molecule takes the layer's form within 100 s at 100 Pa, and then can't return to the gas within a second. A form that loses an H to a metal, or an acidic one to a bare metallic nitride's N or a metal's adsorbed O (whose hop to the metal is assumed), stays instead unless it's over 0.2 eV uphill in free energy, with that H adsorbed or gone as H₂ at 0.1 Pa, and always where we lack the H's energy. The layer is then taken to be complete, unless heat removes one of its molecules, or takes one over the top of a scission on a metal (other than a β hydrogen's), within a second, which may only thin it, and the precursor then has no rate. Nor has it where a form that wouldn't last crosses such a top, or loses one of two fragments other than H, sooner than it returns to the gas. Otherwise, where no form stays the surface is taken to be clean, though a few molecules may still break there, and where only another form does, whose layer wasn't calculated, the precursor has no rate. A layer is full by our own cut-off on what a further molecule gains, and a missing molecule's site is as it was before the inhibitor came. Further bonds, cross-links and reactions of a molecule's leftover ligands are left out, and only a few sorts of loss were searched. A form that has given off a by-product is assumed not to return, though on a hydroxylated oxide it might, by taking a neighbouring OH's proton.", "the_inhibitor's_fate": {"Ru(0001)": {"note": "These leave out its decomposition, which has no calculated rate.", "r²SCAN+rVV10": ["stays unless it decomposes", "stays unless it decomposes", "stays unless it decomposes"], "rev-vdW-DF2": ["stays unless it decomposes", "stays unless it decomposes", "stays but may not fill its layer"], "optB88-vdW": ["stays unless it decomposes", "stays unless it decomposes", "stays but may not fill its layer"]}, "SiO₂": {"r²SCAN+rVV10": ["reacts too slowly to stay", "doesn't stay", "doesn't stay"], "rev-vdW-DF2": ["reacts too slowly to stay", "doesn't stay", "doesn't stay"], "optB88-vdW": ["reacts too slowly to stay", "doesn't stay", "doesn't stay"], "HSE06-D3(BJ)": ["reacts too slowly to stay", "doesn't stay", "doesn't stay"], "ωB97M-V": ["reacts too slowly to stay", "reacts too slowly to stay", "doesn't stay"]}}, "log10_of_the_precursor's_uptake_on_Ru(0001)_over_that_on_SiO₂": {"without the inhibitor": {"r²SCAN+rVV10": [9.6, 7.4, 5.9], "rev-vdW-DF2": [9.4, 7.2, 5.8], "optB88-vdW": ["0.0 to 6.0", 4.5, 3.5], "spread": [9.6, 2.9, 2.4]}}, "at_250_C": {"the inhibitor": "By r²SCAN+rVV10, on Ru(0001) the inhibitor stays unless it decomposes, and on SiO₂ it doesn't stay. On Ru(0001) no rate is given for the layer's loss by heat or H₂. On SiO₂ the inhibitor would react in about 10^3.6 s, so a longer dose or a slightly lower barrier would leave some of it. The film's own surface is like Ru(0001), so in this model further doses of the inhibitor would fare on the film as they do there.", "without the inhibitor": "By r²SCAN+rVV10, on Ru(0001) the precursor binds by 3.7 eV and stays, and is assumed to be taken up at every collision, which is an upper limit, as any barrier on its way in is left out. On Ru(0001) its bound state already has a bond far longer than in the gas, and so is partly reacted. On SiO₂ the precursor is taken up by reacting (O–H* + Ru(dmpd)₂ → O–Ru(dmpd)* + Hdmpd), at very roughly 10^-3 s⁻¹. On SiO₂ the top is approximate, so the rate is rough. On SiO₂ that reaction may have an easier way than the one that is given, so the rate may be too low. Its calculated uptake is at least tenfold faster on Ru(0001) by all 3 methods."}}, "run_times": {"about": "Measured hours of all the calculations that this pair draws on, most of which other records share. A card is a GPU.", "programs": ["dft", "dft", "PET-MAD-S 1.6.0", "simple-dftd3 1.7"], "r²SCAN+rVV10": {"core_hours": 1612.39, "card_hours": 0.18}, "rev-vdW-DF2": {"core_hours": 224.72}, "optB88-vdW": {"core_hours": 197.88}, "HSE06-D3(BJ)": {"core_hours": 0.41, "card_hours": 0.1}, "ωB97M-V": {"core_hours": 0.87, "card_hours": 0.22}, "searches, and other runs": {"core_hours": 643.43, "card_hours": 0.29}}}